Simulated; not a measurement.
{"formula": "SrV2O6", "space_group": "C222", "property": "second-order optical susceptibility", "method": {"name": "r²SCAN perturbation theory to third order, for the electrons at low frequency with the ions held", "program": "The DFT code, with our own scripts for the figures over directions", "known_error": "In our tests on 17 crystals with gaps over 1.5 eV in r²SCAN, a main entry was typically 15% from the one measured with infrared light and at worst 3 times it, in NaNO₂, and small entries were far rougher."}, "notes": ["The response has local fields but no excitons, and keeps r²SCAN's own gap, which is about 3.3 eV on its k-mesh, though a mesh can miss the band edges.", "d is half of χ⁽²⁾, in Voigt's notation with x, y and z along a, b and c. Symmetry, and Kleinman's at low frequency, gives the entries that aren't listed, and all change sign in the inverted crystal.", "A powder's d is Kurtz and Perry's root mean square over orientations, which ignores phase matching. The largest d is a size, without its sign.", "Miller's ratio is the powder's d over the cube of the mean linear susceptibility.", "The remaining notes are on the crystal's structure and ground state.", "In our tests on thirteen oxides of pentavalent V, the gap in r²SCAN was from 13% narrower than the measured one to 30% wider, and more often wider."], "caution": "Some of these results are doubtful; see the notes after them.", "values": {"powder_d_pm_per_V": 0.7, "largest_d_with_pump_and_harmonic_polarised_alike_pm_per_V": 0.96, "light_polarised_for_that_d": "at θ = 55° from z and φ = 45° from x", "d_pm_per_V": {"d14": 0.83}, "refractive_indices_for_light_polarised": {"along a": 1.954, "along b": 1.91, "along c": 1.868}, "miller_ratio_pm_per_V": 0.038}, "structure": {"cell": {"a": 8.253, "b": 12.369, "c": 7.64}, "sites": [["Sr", "2a", 0, 0, 0], ["Sr", "4h", 0, 0.1708, 0.5], ["V", "4k", 0.25, 0.25, 0.9222], ["V", "8l", 0.184, 0.4298, 0.2598], ["O", "4j", 0, 0.5, 0.239], ["O", "8l", 0.0865, 0.2373, 0.8015], ["O", "8l", 0.1604, 0.0105, 0.7002], ["O", "8l", 0.1786, 0.3425, 0.4202], ["O", "8l", 0.2435, 0.3702, 0.0547]], "relaxed_in": "r²SCAN", "starting_structure": "a guess, made by putting other elements into another crystal's structure, and relaxing or resizing it with learned potentials"}, "ground_state": {"method": "r²SCAN", "program": "dft", "energy_above_hull_meV_per_atom": 1, "magnetic_order": "none"}, "notes_on_the_results": {"notes": ["A polar vibration, at 12 cm⁻¹, is too near zero to tell whether the crystal would distort."]}, "run_times": {"this_property": ["r²SCAN DFPT Raman tensors and χ⁽²⁾ with their ground state (27 atoms, 18 k-points, 3×3×3 k-mesh for the density and further k-points of its own for the field's response): 3.5 min on 16 vCPUs (Intel Xeon)."]}}